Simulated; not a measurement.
{"formula": "Cr2MnSi", "space_group": "Immm", "property": "orbital make-up of the electronic states", "method": {"name": "r²SCAN, with Löwdin's projections of the states", "program": "our DFT code", "known_error": "In our tests on 61 crystals, our DFT code and VASP agreed within 0.05 eV on a centre and 1 point on a share nine times in ten, but another choice of orbitals often changes a share by 10 to 60% of itself, and typically moves a centre by 0.1 eV, or by 0.3 for an early metal's d and 0.7 for a metal's p."}, "notes": ["Our DFT code projects the states on free atoms' orbitals, made orthogonal by Löwdin's method, and our own script averages over energy, so counts and shares are approximate.", "A shell's centre is the mean energy of the middle 80% of its filled states, over all its element's atoms, and its marks are the means around their 10% and 90% points. Its count includes its share of the bonds, so a formally empty shell has one too.", "Energies are from the Fermi level, and states are counted down to −12 eV, or −17 for Cr 3d and Si 3p. A shell may have gaps between its marks, so its centre is a mean and needn't be a level. Weight in a distant band can pull a mark far out, and the centre too.", "Densities of states are of both spins, and are converged to about 5%, except beside narrow peaks and in dips. Those at the Fermi level are averaged over about 0.1 eV, so beside a steep edge they take in its tail.", "The rest of the states lies in shells that aren't named, such as most elements' outer s, or in no orbital, as between the atoms. Most metals' empty p shells aren't projected on, so their neighbours' counts and shares take in part of that weight.", "The remaining notes are on the crystal's structure and ground state.", "r²SCAN puts the magnetic metals Cr, Fe and Co too low in energy beside many of their compounds, so one that has been made can seem unstable, most of all where that element is among its competing phases.", "r²SCAN can give a metal moments that are too large, or that the real one lacks, and can choose the wrong order."], "values": {"filled_shells": {"Cr 3d": {"electrons_per_atom": 5.2, "centre_eV": -2.65, "lower_mark_eV": -5.0, "upper_mark_eV": -0.9}, "Mn 3d": {"electrons_per_atom": 6.1, "centre_eV": -2.09, "lower_mark_eV": -4.5, "upper_mark_eV": -0.4}, "Si 3p": {"electrons_per_atom": 2.9, "centre_eV": -4.69, "lower_mark_eV": -7.2, "upper_mark_eV": -2.1}}, "states_at_the_fermi_level_per_eV_per_atom": 0.61, "mean_states_per_eV_per_atom_in_ranges_from_the_fermi_level": {"−1.5 to 0 eV": 0.75, "−0.3 to 0 eV": 0.69, "0 to 0.3 eV": 0.49, "0 to 1.5 eV": 1.07}, "shares_at_the_fermi_level_percent": {"Cr 3d": 47, "Mn 3d": 44, "Si 3p": 2, "the rest": 6}, "states_at_the_fermi_level_per_eV_per_atom_of_its_element": {"Cr 3d": 0.58, "Mn 3d": 1.09, "Si 3p": 0.046}}, "structure": {"cell": {"a": 2.905, "b": 3.843, "c": 8.078}, "sites": [["Cr", "4i", 0, 0, 0.2465], ["Mn", "2b", 0, 0.5, 0.5], ["Si", "2d", 0.5, 0, 0.5]], "relaxed_in": "r²SCAN", "starting_structure": "a calculated one from the Alexandria database"}, "ground_state": {"method": "r²SCAN", "program": "our DFT code", "energy_above_hull_meV_per_atom": 121, "magnetic_order": "antiferromagnetic"}, "notes_on_the_results": {"notes": ["Within 1.5 eV of the Fermi level the density of states, per eV and atom and averaged over about 0.1 eV, is highest (2.01) at +1.30 eV. Within 1.5 eV of the Fermi level it is lowest (0.37) at +0.45 eV."]}, "run_times": {"this_property": ["Our DFT code, r²SCAN single point with density of states (8 atoms, 540 k-points, 3,128-point k-mesh for the density of states, spin-polarised): 29 s on 16 vCPUs (AMD EPYC)."]}}